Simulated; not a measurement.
{"formula": "K2NaIrH6", "space_group": "Fm-3m", "property": "Mössbauer parameters", "of": {"nucleus": "193Ir"}, "method": {"name": "r²SCAN", "program": "dft", "known_error": "In our tests its isomer shifts missed 7 measured ones by 0.12 mm/s on average, of a range of 2.5, but none was in an alloy."}, "notes": ["The parameters are for atoms at rest. They are calculated with harder PAW data than usual. Velocities are for the γ ray of 73 keV.", "The isomer shift is against Ir metal, from the density at the nucleus by a straight line that is fitted to the measured shifts of 7 sites. So few sites make the known error itself unsure, and five of them are complex ions, which we calculated in salts of our own choice.", "The values leave out spin–orbit coupling.", "The remaining notes are on the crystal's structure and ground state.", "The gap in r²SCAN is typically 20 to 30% too narrow, by our tests.", "With spin–orbit coupling a gap in r²SCAN is usually too narrow, so it needn't be nearer the real one than the gap without."], "values": {"sites": {"Ir": {"isomer_shift_mm_per_s": -0.01, "quadrupole_splitting_mm_per_s": 0}}}, "structure": {"cell": {"a": 8.021}, "sites": [["K", "8c", 0.25, 0.25, 0.25], ["Na", "4a", 0, 0, 0], ["Ir", "4b", 0.5, 0.5, 0.5], ["H", "24e", 0.2903, 0, 0]], "relaxed_in": "r²SCAN", "starting_structure": "a calculated one from the Alexandria database"}, "ground_state": {"method": "r²SCAN", "program": "dft", "energy_above_hull_meV_per_atom": 4, "magnetic_order": "none"}, "notes_on_the_results": {"notes": ["By Löwdin's projections, Ir's d orbitals hold 8.14 electrons. These counts move charge from anions to cations, so they compare only between sites with like neighbours, and to about 0.03 electron."]}, "run_times": {"this_property": ["r²SCAN single point with electric field gradients (10 atoms, 7×7×7 k-mesh, 800 eV cutoff): 14 s on 4 vCPUs (Intel Xeon).", "r²SCAN single point (10 atoms, 7×7×7 k-mesh): 5 s on 4 vCPUs (Intel Xeon).", "Together these used 76 vCPU-seconds."]}}